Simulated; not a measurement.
{"material": "AuIn₂ on AlGaAs₂(001)", "family": "metallic compounds on III–V and II–VI semiconductors", "design": {"semiconductor": "AlGaAs2", "face": "(001)", "contact": "AuIn2"}, "name": "AuIn₂ on AlGaAs₂(001)", "semiconductor": "AlGaAs2", "semiconductor_face": "(001)", "contact": "AuIn2", "contact_structure": "relaxed from COD 9009001", "contact_space_group": "Fm-3m", "spin": "none, so any magnetic order is left out", "terminating_element": null, "segregated_element": null, "method": "Periodic cells of alternating semiconductor and contact, each with two interfaces and its own orientation of the contact, which takes the strain. The learned potential PET-MAD chose each cell's endings and arrangement. Our DFT code then relaxed all but the semiconductor's middle in r²SCAN (PAW, 480 eV). A barrier joins r²SCAN's Fermi level to the bulk's HSE06 band edges through the electrostatic potential in that middle, with spin–orbit coupling in the valence edge. It and the interface energy are means of the cell's two interfaces. The interface energy is against the bulk semiconductor and the strained contact, whose strain energy is the learned potential's, at the chemical potentials given, which are in the middle of any range that is left free, and against the pure element for any added atoms. That with no reservoir has each cell at the potentials that favour it least, of those that the two crystals allow with the difference between the two mixed elements held as given. A relaxation has settled once its forces are under 0.12 eV/Å and the next step promises under 0.03 eV, or once they are under 0.35 eV/Å and two steps have gained under 0.03 eV.", "check_against_measurements": {"summary": "This method failed its comparison with measurements on such contacts. Against 47 published barriers of cleanly laid contacts on III–V crystals, nearly all pure metals and two on an antimony-covered face, it was 0.30 eV off (root mean square), and 0.19 eV too low on average. The difference between two contacts on one crystal was 0.22 eV off, which is worse than the 0.17 eV of predicting none, though the difference between two semiconductors under one metal did beat that. These compounds, the ordered alloys and interface energies are unchecked. So these values are this method's, and aren't known to be a real contact's.", "properties": {}}, "notes": ["arsenic's chemical potential is against its layers as r²SCAN relaxed them, which lie much further apart than in grey arsenic", "every interface is clean and at 0 K; the search lets the outer 3 to 4 Å of each crystal mix, which for a reactive metal can take up most or all of the contact, as that may be only 11 Å thick", "the search is short and can miss the lowest arrangement, and the barriers have no image lowering or band bending", "the k-mesh is shifted to leave out the zone's centre, so states at a band's very edge aren't sampled; a negative barrier means that the Fermi level lies in the band, and its size is rough", "VASP supplied the band edges' small steps from the k-mesh to the true extrema, and the spin–orbit shift", "the two mixed elements' chemical potentials differ as the energies of formation of AlAs and GaAs do, or as nearly as the contact allows", "AlGaAs₂ is an ordered crystal, which stands for the alloy with equal parts", "a parent compound's calculated gap is 0.2 to 0.4 eV too narrow, so this crystal's is probably narrower than the real alloy's"], "caution": "Some of these results are doubtful; see the notes after them.", "electron_barrier_eV": 1.21, "hole_barrier_eV": 0.53, "hse06_band_gap_eV": 1.74, "interface_energy_J_per_m2": 0.73, "interface_energy_with_no_reservoir_J_per_m2": 1.11, "values_are": "means over the cells", "cells_without_a_result": 0, "barrier_standard_error_eV": 0.08, "barrier_standard_error_is": "from the 0.14 eV by which such a contact's cells usually scatter", "chemical_potentials_against_the_elements_eV": {"Al": -0.79, "Ga": -0.45, "As": -0.45, "Au": -0.47, "In": -0.23}, "cells": [{"contact_face": "(111)", "contact_strains_percent": [3.7, -0.2], "area_angstrom2": 96.7, "formula": "Al24As54Au15Ga24In41", "electron_barrier_eV": 1.16, "hole_barrier_eV": 0.58, "interface_energy_J_per_m2": 0.67, "k_mesh": [4, 2, 1], "largest_force_eV_per_angstrom": 0.053, "relaxation_settled": true, "thickest_mixed_layer_angstrom": 0.0, "contact_atoms": 56, "contact_atoms_over_3.6_angstrom_from_the_semiconductors": 44, "structure_from_the_learned_potential": {"lattice_angstrom": [[-8.029, 0.0, 0.0], [-4.015, -12.044, 0.0], [-3.426, -5.734, 38.925]], "species": ["Au", "Au", "Au", "Au", "Au", "In", "In", "In", "In", "In", "In", "In", "In", "In", "In", "As", "As", "As", "As", "As", "As", "Al", "Al", "Al", "Al", "Al", "Al", "As", "As", "As", "As", "As", "As", "Ga", "Ga", "Ga", "Ga", "Ga", "Ga", "As", "As", "As", "As", "As", "As", "Al", "Al", "Al", "Al", "Al", "Al", "As", "As", "As", "As", "As", "As", "Ga", "Ga", "Ga", "Ga", "Ga", "Ga", "As", "As", "As", "As", "As", "As", "Al", "Al", "Al", "Al", "Al", "Al", "As", "As", "As", "As", "As", "As", "Ga", "Ga", "Ga", "Ga", "Ga", "Ga", "As", "As", "As", "As", "As", "As", "Al", "Al", "Al", "Al", "Al", "Al", "As", "As", "As", "As", "As", "As", "Ga", "Ga", "Ga", "Ga", "Ga", "Ga", "As", "As", "As", "As", "As", "As", "In", "In", "In", "In", "In", "In", "In", "In", "In", "In", "In", "Au", "Au", "Au", "Au", "Au", "In", "In", "In", "In", "In", "In", "In", "In", "In", "In", "Au", "Au", "Au", "Au", "Au", "In", "In", "In", "In", "In", "In", "In", "In", "In", "In"], "cartesian_positions_angstrom": [[-8.183, -12.059, -15.741], [-4.436, -4.56, -15.774], [-8.444, -7.52, -15.784], [-4.313, -9.794, -15.062], [-8.336, -2.258, -15.07], [-7.106, -5.039, -15.309], [-3.085, -7.047, -15.34], [-7.062, -9.723, -14.555], [-3.051, -2.349, -14.555], [-12.061, -12.051, -13.362], [-8.051, -12.06, -12.942], [-8.068, -7.32, -12.993], [-4.047, -4.742, -12.981], [-8.058, -4.038, -12.835], [-4.045, -7.985, -12.842], [-6.138, 0.006, -11.454], [-1.916, 0.007, -11.427], [-2.096, -4.062, -11.29], [-6.112, -7.965, -11.297], [-5.955, -4.002, -11.299], [-9.976, -8.026, -11.301], [-2.024, -1.974, -9.973], [-6.038, -10.051, -9.978], [-6.0, -1.964, -9.968], [-10.013, -10.065, -9.97], [-10.04, -6.048, -9.86], [-6.028, -5.98, -9.861], [-8.029, -2.01, -8.563], [-4.014, -10.026, -8.565], [-8.024, -10.065, -8.532], [-4.011, -1.969, -8.53], [-4.019, -6.017, -8.471], [-8.033, -6.02, -8.468], [0.0, 0.004, -7.13], [-8.031, -3.992, -7.086], [-4.016, -8.045, -7.088], [-8.028, -8.05, -7.093], [-4.013, -3.987, -7.094], [-4.008, 0.005, -7.074], [-10.035, -8.037, -5.666], [-2.008, -4.005, -5.664], [-6.022, -8.039, -5.664], [-6.019, -4.007, -5.666], [-10.046, -12.043, -5.673], [-6.006, -12.044, -5.67], [-10.037, -10.037, -4.256], [-2.007, -6.022, -4.256], [-6.022, -10.037, -4.256], [-6.022, -6.022, -4.256], [-6.022, -2.007, -4.256], [-2.007, -2.007, -4.256], [-8.029, -10.037, -2.844], [-8.029, -6.022, -2.844], [-4.015, -10.037, -2.844], [-4.015, -6.022, -2.844], [-4.015, -2.007, -2.844], [-8.029, -2.007, -2.844], [-8.029, -8.029, -1.422], [-8.029, -4.015, -1.422], [-4.015, -8.029, -1.422], [-4.015, -4.015, -1.422], [-8.029, -12.044, -1.422], [0.0, 0.0, -1.422], [-10.037, -8.029, 0.0], [-2.007, -4.015, 0.0], [-6.022, -8.029, 0.0], [-6.022, -4.015, 0.0], [-10.037, -12.044, 0.0], [-6.022, -12.044, 0.0], [-10.037, -10.037, 1.411], [-2.007, -6.022, 1.411], [-6.022, -10.037, 1.411], [-6.022, -6.022, 1.411], [-6.022, -2.007, 1.411], [-2.007, -2.007, 1.411], [-8.029, -10.037, 2.822], [-8.029, -6.022, 2.822], [-4.015, -10.037, 2.822], [-4.015, -6.022, 2.822], [-4.015, -2.007, 2.822], [-8.029, -2.007, 2.822], [-8.029, -8.029, 4.245], [-8.029, -4.015, 4.245], [-4.015, -8.029, 4.245], [-4.015, -4.015, 4.245], [-8.029, -12.044, 4.245], [0.0, 0.0, 4.245], [-10.039, -8.035, 5.666], [-2.009, -4.009, 5.667], [-6.018, -8.031, 5.686], [-6.02, -4.028, 5.677], [-10.037, -12.058, 5.668], [-6.021, -12.035, 5.672], [-2.023, -6.022, 7.065], [-10.048, -10.048, 7.068], [-2.01, -1.998, 7.074], [-6.018, -2.021, 7.081], [-6.016, -6.026, 7.109], [-6.013, -10.038, 7.103], [-8.033, -2.048, 8.487], [-8.062, -6.039, 8.491], [-8.052, -10.024, 8.49], [-4.009, -1.974, 8.495], [-3.994, -10.078, 8.512], [-3.993, -6.008, 8.514], [-3.996, -8.048, 9.911], [-8.063, -4.052, 9.928], [-3.989, -3.966, 9.925], [-8.07, -8.031, 9.935], [-7.991, -0.072, 9.932], [-8.029, -12.005, 9.932], [-6.033, -8.033, 11.25], [-6.031, -4.084, 11.273], [-6.0, -11.988, 11.314], [-10.05, -8.052, 11.415], [-2.004, -3.966, 11.422], [-5.991, -0.081, 11.407], [-2.53, -6.004, 13.004], [-5.637, -6.09, 12.943], [-10.412, -10.112, 13.041], [-5.655, -9.943, 12.971], [-2.118, -1.86, 13.05], [-5.98, -2.197, 13.036], [-7.825, -5.779, 14.802], [-7.807, -10.516, 14.835], [-3.899, -3.349, 14.946], [-7.848, -0.937, 14.923], [-3.953, -8.194, 14.99], [-2.449, -5.729, 15.769], [-2.492, -0.924, 15.807], [-10.467, -10.609, 15.816], [-6.541, -3.365, 15.907], [-6.558, -8.142, 16.023], [-9.231, -8.157, 16.71], [-5.199, -5.735, 16.776], [-1.169, -3.353, 16.729], [-5.159, -0.927, 16.722], [-5.2, -10.604, 16.75], [-2.46, -0.966, 18.676], [-10.503, -10.535, 18.652], [-6.442, -8.135, 18.834], [-2.445, -5.75, 18.609], [-6.441, -3.348, 18.759], [-1.146, -3.378, 19.587], [-5.144, -0.938, 19.538], [-5.141, -10.555, 19.57], [-9.193, -8.13, 19.581], [-5.082, -5.728, 19.637], [-7.902, -10.554, 20.398], [-3.769, -8.098, 20.641], [-7.825, -5.751, 20.438], [-3.762, -3.376, 20.625], [-7.884, -0.948, 20.391], [-1.241, -3.623, 22.537], [-5.141, -1.211, 22.33], [-5.142, -10.27, 22.353], [-9.272, -7.882, 22.542], [-4.844, -5.73, 22.505]]}, "structure_relaxed_in_r2scan": {"lattice_angstrom": [[-8.029, 0.0, 0.0], [-4.015, -12.044, 0.0], [-3.468, -5.708, 39.023]], "species": ["Au", "Au", "Au", "Au", "Au", "In", "In", "In", "In", "In", "In", "In", "In", "In", "In", "As", "As", "As", "As", "As", "As", "Al", "Al", "Al", "Al", "Al", "Al", "As", "As", "As", "As", "As", "As", "Ga", "Ga", "Ga", "Ga", "Ga", "Ga", "As", "As", "As", "As", "As", "As", "Al", "Al", "Al", "Al", "Al", "Al", "As", "As", "As", "As", "As", "As", "Ga", "Ga", "Ga", "Ga", "Ga", "Ga", "As", "As", "As", "As", "As", "As", "Al", "Al", "Al", "Al", "Al", "Al", "As", "As", "As", "As", "As", "As", "Ga", "Ga", "Ga", "Ga", "Ga", "Ga", "As", "As", "As", "As", "As", "As", "Al", "Al", "Al", "Al", "Al", "Al", "As", "As", "As", "As", "As", "As", "Ga", "Ga", "Ga", "Ga", "Ga", "Ga", "As", "As", "As", "As", "As", "As", "In", "In", "In", "In", "In", "In", "In", "In", "In", "In", "In", "Au", "Au", "Au", "Au", "Au", "In", "In", "In", "In", "In", "In", "In", "In", "In", "In", "Au", "Au", "Au", "Au", "Au", "In", "In", "In", "In", "In", "In", "In", "In", "In", "In"], "cartesian_positions_angstrom": [[-8.243, -12.046, -15.722], [-4.372, -4.591, -15.778], [-8.379, -7.499, -15.781], [-4.334, -9.732, -15.126], [-8.325, -2.321, -15.131], [-7.052, -5.022, -15.278], [-3.023, -7.068, -15.271], [-7.086, -9.724, -14.54], [-3.057, -2.341, -14.571], [-12.073, -12.044, -13.445], [-8.039, -12.053, -12.905], [-8.087, -7.264, -12.988], [-4.07, -4.78, -12.974], [-8.073, -4.046, -12.818], [-4.052, -8.031, -12.808], [-6.173, 0.003, -11.474], [-1.878, -0.003, -11.428], [-2.124, -4.059, -11.295], [-6.14, -7.98, -11.302], [-5.967, -3.997, -11.291], [-9.973, -8.034, -11.283], [-2.024, -1.979, -9.974], [-6.041, -10.062, -9.978], [-6.011, -1.954, -9.97], [-10.022, -10.082, -9.971], [-10.041, -6.047, -9.865], [-6.028, -5.989, -9.871], [-8.032, -2.016, -8.553], [-4.018, -10.024, -8.557], [-8.03, -10.073, -8.528], [-4.016, -1.969, -8.528], [-4.021, -6.018, -8.471], [-8.033, -6.022, -8.469], [-0.004, 0.003, -7.13], [-8.03, -3.997, -7.086], [-4.017, -8.043, -7.088], [-8.031, -8.053, -7.097], [-4.017, -3.988, -7.097], [-4.009, 0.001, -7.073], [-10.036, -8.036, -5.671], [-2.011, -4.005, -5.671], [-6.026, -8.038, -5.67], [-6.02, -4.006, -5.669], [-10.049, -12.043, -5.679], [-6.009, -12.043, -5.672], [-10.037, -10.037, -4.256], [-2.007, -6.022, -4.256], [-6.022, -10.037, -4.256], [-6.022, -6.022, -4.256], [-6.022, -2.007, -4.256], [-2.007, -2.007, -4.256], [-8.029, -10.037, -2.844], [-8.029, -6.022, -2.844], [-4.015, -10.037, -2.844], [-4.015, -6.022, -2.844], [-4.015, -2.007, -2.844], [-8.029, -2.007, -2.844], [-8.029, -8.029, -1.422], [-8.029, -4.015, -1.422], [-4.015, -8.029, -1.422], [-4.015, -4.015, -1.422], [-8.029, -12.044, -1.422], [0.0, 0.0, -1.422], [-10.037, -8.029, 0.0], [-2.007, -4.015, 0.0], [-6.022, -8.029, 0.0], [-6.022, -4.015, 0.0], [-10.037, -12.044, 0.0], [-6.022, -12.044, 0.0], [-10.037, -10.037, 1.411], [-2.007, -6.022, 1.411], [-6.022, -10.037, 1.411], [-6.022, -6.022, 1.411], [-6.022, -2.007, 1.411], [-2.007, -2.007, 1.411], [-8.029, -10.037, 2.822], [-8.029, -6.022, 2.822], [-4.015, -10.037, 2.822], [-4.015, -6.022, 2.822], [-4.015, -2.007, 2.822], [-8.029, -2.007, 2.822], [-8.029, -8.029, 4.245], [-8.029, -4.015, 4.245], [-4.015, -8.029, 4.245], [-4.015, -4.015, 4.245], [-8.029, -12.044, 4.245], [0.0, 0.0, 4.245], [-10.042, -8.035, 5.657], [-2.01, -4.008, 5.657], [-6.017, -8.031, 5.679], [-6.02, -4.027, 5.668], [-10.038, -12.059, 5.656], [-6.022, -12.038, 5.664], [-2.022, -6.02, 7.056], [-10.05, -10.052, 7.058], [-2.008, -2.0, 7.071], [-6.014, -2.021, 7.076], [-6.013, -6.025, 7.105], [-6.011, -10.042, 7.098], [-8.028, -2.048, 8.477], [-8.063, -6.039, 8.475], [-8.055, -10.024, 8.472], [-4.007, -1.976, 8.494], [-3.991, -10.082, 8.508], [-3.988, -6.007, 8.51], [-3.985, -8.05, 9.9], [-8.066, -4.054, 9.907], [-3.978, -3.968, 9.928], [-8.092, -8.032, 9.907], [-7.981, -0.08, 9.924], [-8.034, -11.999, 9.912], [-6.05, -8.034, 11.192], [-6.037, -4.088, 11.243], [-6.003, -11.994, 11.278], [-10.048, -8.054, 11.406], [-1.986, -3.958, 11.41], [-5.984, -0.084, 11.387], [-2.59, -5.995, 12.976], [-5.653, -6.106, 12.891], [-10.51, -10.121, 13.01], [-5.666, -9.943, 12.911], [-2.161, -1.852, 13.038], [-5.959, -2.202, 13.016], [-7.772, -5.742, 14.855], [-7.778, -10.497, 14.846], [-3.898, -3.369, 14.914], [-7.851, -0.93, 14.868], [-3.962, -8.157, 14.991], [-2.442, -5.749, 15.744], [-2.473, -0.955, 15.82], [-10.459, -10.622, 15.771], [-6.501, -3.33, 15.92], [-6.511, -8.134, 16.097], [-9.202, -8.18, 16.734], [-5.144, -5.723, 16.9], [-1.135, -3.394, 16.76], [-5.137, -0.93, 16.785], [-5.14, -10.63, 16.809], [-2.476, -0.963, 18.646], [-10.51, -10.531, 18.622], [-6.444, -8.124, 18.873], [-2.438, -5.734, 18.596], [-6.432, -3.345, 18.736], [-1.136, -3.386, 19.585], [-5.152, -0.923, 19.592], [-5.146, -10.602, 19.606], [-9.215, -8.124, 19.578], [-5.065, -5.711, 19.74], [-7.897, -10.548, 20.467], [-3.774, -8.105, 20.704], [-7.812, -5.757, 20.516], [-3.743, -3.359, 20.693], [-7.885, -0.984, 20.48], [-1.249, -3.545, 22.52], [-5.142, -1.123, 22.36], [-5.159, -10.286, 22.355], [-9.282, -7.883, 22.526], [-4.924, -5.708, 22.58]]}}, {"contact_face": "(110)", "contact_strains_percent": [5.8, -0.2], "area_angstrom2": 96.7, "formula": "Al24As54Au15Ga24In35", "electron_barrier_eV": 1.16, "hole_barrier_eV": 0.58, "interface_energy_J_per_m2": 0.75, "rough_electron_barriers_at_the_semiconductors_upper_and_lower_faces_from_the_field_in_its_middle_eV": [1.01, 1.31], "k_mesh": [4, 2, 1], "largest_force_eV_per_angstrom": 0.067, "relaxation_settled": true, "thickest_mixed_layer_angstrom": 0.0, "contact_atoms": 50, "contact_atoms_over_3.6_angstrom_from_the_semiconductors": 37, "structure_from_the_learned_potential": {"lattice_angstrom": [[8.029, 0.0, 0.0], [0.0, 12.044, 0.0], [-3.15, 2.127, 37.461]], "species": ["Au", "In", "In", "Au", "Au", "In", "In", "In", "In", "Au", "In", "In", "In", "In", "In", "As", "As", "As", "As", "As", "As", "Al", "Al", "Al", "Al", "Al", "Al", "As", "As", "As", "As", "As", "As", "Ga", "Ga", "Ga", "Ga", "Ga", "Ga", "As", "As", "As", "As", "As", "As", "Al", "Al", "Al", "Al", "Al", "Al", "As", "As", "As", "As", "As", "As", "Ga", "Ga", "Ga", "Ga", "Ga", "Ga", "As", "As", "As", "As", "As", "As", "Al", "Al", "Al", "Al", "Al", "Al", "As", "As", "As", "As", "As", "As", "Ga", "Ga", "Ga", "Ga", "Ga", "Ga", "As", "As", "As", "As", "As", "As", "Al", "Al", "Al", "Al", "Al", "Al", "As", "As", "As", "As", "As", "As", "Ga", "Ga", "Ga", "Ga", "Ga", "Ga", "As", "As", "As", "As", "As", "As", "In", "In", "In", "In", "In", "Au", "In", "In", "Au", "In", "In", "Au", "In", "Au", "In", "Au", "In", "In", "In", "In", "In", "In", "Au", "Au", "Au", "In", "In", "In", "In", "In", "In", "In", "Au", "Au", "Au"], "cartesian_positions_angstrom": [[0.012, -0.015, -15.438], [7.951, 2.814, -15.203], [0.117, 9.2, -15.256], [2.859, 8.029, -15.275], [5.249, 4.043, -15.299], [2.7, 11.068, -15.223], [5.37, 0.978, -15.216], [5.51, 6.922, -15.12], [2.612, 5.153, -15.038], [4.02, 0.015, -13.06], [7.976, 7.473, -12.979], [0.055, 4.553, -12.953], [3.971, 9.041, -12.92], [4.085, 3.027, -12.936], [0.002, 0.004, -12.777], [2.01, 8.047, -11.383], [6.017, 4.01, -11.36], [5.965, 8.127, -11.366], [2.089, 3.93, -11.364], [2.142, 12.017, -11.327], [5.895, 0.042, -11.323], [2.104, 6.003, -10.001], [5.922, 6.06, -9.995], [1.953, 10.013, -9.915], [6.074, 2.042, -9.903], [2.006, 1.98, -9.902], [6.03, 10.077, -9.903], [0.0, 6.027, -8.641], [3.994, 10.032, -8.521], [4.035, 2.016, -8.514], [4.011, 6.028, -8.481], [8.013, 10.056, -8.476], [0.021, 1.995, -8.476], [0.001, 7.995, -7.132], [0.002, 4.057, -7.132], [4.017, 12.045, -7.106], [4.017, 4.009, -7.078], [4.013, 8.044, -7.078], [0.003, 12.048, -7.047], [6.011, -0.001, -5.654], [6.037, 4.02, -5.671], [6.034, 8.023, -5.671], [2.024, 0.001, -5.653], [1.997, 4.022, -5.67], [1.995, 8.025, -5.67], [6.022, 10.037, -4.256], [6.022, 2.007, -4.256], [6.022, 6.022, -4.256], [2.007, 10.037, -4.256], [2.007, 2.007, -4.256], [2.007, 6.022, -4.256], [0.0, 10.037, -2.844], [0.0, 2.007, -2.844], [0.0, 6.022, -2.844], [4.015, 10.037, -2.844], [4.015, 2.007, -2.844], [4.015, 6.022, -2.844], [0.0, 0.0, -1.422], [8.029, 4.015, -1.422], [8.029, 8.029, -1.422], [4.015, 12.044, -1.422], [4.015, 4.015, -1.422], [4.015, 8.029, -1.422], [6.022, 0.0, 0.0], [6.022, 4.015, 0.0], [6.022, 8.029, 0.0], [2.007, 0.0, 0.0], [2.007, 4.015, 0.0], [2.007, 8.029, 0.0], [6.022, 10.037, 1.411], [6.022, 2.007, 1.411], [6.022, 6.022, 1.411], [2.007, 10.037, 1.411], [2.007, 2.007, 1.411], [2.007, 6.022, 1.411], [0.0, 10.037, 2.822], [0.0, 2.007, 2.822], [0.0, 6.022, 2.822], [4.015, 10.037, 2.822], [4.015, 2.007, 2.822], [4.015, 6.022, 2.822], [0.0, 0.0, 4.245], [8.029, 4.015, 4.245], [8.029, 8.029, 4.245], [4.015, 12.044, 4.245], [4.015, 4.015, 4.245], [4.015, 8.029, 4.245], [6.028, 0.001, 5.671], [6.028, 4.012, 5.672], [6.028, 8.024, 5.681], [2.002, 0.001, 5.672], [2.002, 4.012, 5.667], [2.002, 8.018, 5.68], [1.983, 10.036, 7.073], [1.994, 2.013, 7.081], [6.038, 2.006, 7.083], [6.014, 10.041, 7.08], [6.04, 6.012, 7.092], [2.008, 6.003, 7.094], [4.015, 2.011, 8.462], [3.991, 10.04, 8.473], [4.028, 5.994, 8.486], [8.012, 10.041, 8.517], [8.032, 2.016, 8.53], [0.012, 5.978, 8.54], [3.942, 12.061, 9.876], [4.104, 3.983, 9.919], [3.994, 8.021, 9.864], [-0.007, 8.014, 9.912], [7.99, 0.009, 9.951], [8.058, 3.988, 10.033], [5.992, 7.976, 11.292], [5.927, 0.101, 11.333], [2.133, 3.975, 11.369], [1.977, 0.086, 11.384], [2.003, 8.021, 11.323], [6.04, 3.92, 11.449], [5.632, 10.022, 12.831], [5.563, 6.01, 12.97], [2.503, 2.066, 13.142], [2.479, 6.03, 12.936], [2.234, 10.047, 12.931], [5.756, 1.985, 13.034], [7.806, 0.282, 14.036], [6.658, 8.923, 15.395], [3.999, 9.951, 15.085], [4.409, 0.723, 15.009], [6.222, 3.416, 15.303], [0.848, 2.454, 15.402], [3.701, 7.172, 15.416], [6.332, 6.175, 15.591], [0.904, 5.298, 15.25], [1.043, 10.239, 15.343], [-0.391, 7.169, 17.856], [2.205, 3.451, 17.627], [5.035, 10.959, 17.583], [2.352, 9.088, 17.615], [4.877, 5.143, 17.749], [-0.706, 1.112, 17.64], [2.254, 6.255, 17.71], [4.766, 2.23, 17.506], [-0.366, 10.093, 17.855], [2.136, 12.37, 16.947], [3.612, 7.208, 20.036], [6.224, 3.203, 19.858], [1.006, 11.293, 19.97], [6.272, 9.071, 20.072], [0.842, 5.043, 19.96], [3.575, 1.03, 19.814], [6.235, 6.103, 20.094], [0.874, 2.156, 19.855], [3.645, 10.146, 19.966]]}, "structure_relaxed_in_r2scan": {"lattice_angstrom": [[8.029, 0.0, 0.0], [0.0, 12.044, 0.0], [-3.128, 2.097, 37.508]], "species": ["Au", "In", "In", "Au", "Au", "In", "In", "In", "In", "Au", "In", "In", "In", "In", "In", "As", "As", "As", "As", "As", "As", "Al", "Al", "Al", "Al", "Al", "Al", "As", "As", "As", "As", "As", "As", "Ga", "Ga", "Ga", "Ga", "Ga", "Ga", "As", "As", "As", "As", "As", "As", "Al", "Al", "Al", "Al", "Al", "Al", "As", "As", "As", "As", "As", "As", "Ga", "Ga", "Ga", "Ga", "Ga", "Ga", "As", "As", "As", "As", "As", "As", "Al", "Al", "Al", "Al", "Al", "Al", "As", "As", "As", "As", "As", "As", "Ga", "Ga", "Ga", "Ga", "Ga", "Ga", "As", "As", "As", "As", "As", "As", "Al", "Al", "Al", "Al", "Al", "Al", "As", "As", "As", "As", "As", "As", "Ga", "Ga", "Ga", "Ga", "Ga", "Ga", "As", "As", "As", "As", "As", "As", "In", "In", "In", "In", "In", "Au", "In", "In", "Au", "In", "In", "Au", "In", "Au", "In", "Au", "In", "In", "In", "In", "In", "In", "Au", "Au", "Au", "In", "In", "In", "In", "In", "In", "In", "Au", "Au", "Au"], "cartesian_positions_angstrom": [[0.009, -0.046, -15.439], [7.976, 2.781, -15.191], [0.101, 9.179, -15.287], [2.866, 8.114, -15.321], [5.303, 3.991, -15.307], [2.709, 11.082, -15.208], [5.362, 0.987, -15.208], [5.519, 6.947, -15.119], [2.649, 5.182, -15.007], [4.024, 0.014, -13.055], [7.966, 7.477, -12.96], [0.016, 4.536, -12.925], [3.988, 9.057, -12.929], [4.083, 3.01, -12.951], [-0.008, 0.007, -12.761], [2.025, 8.046, -11.397], [5.984, 4.008, -11.348], [5.942, 8.111, -11.362], [2.105, 3.948, -11.39], [2.131, 12.023, -11.325], [5.9, 0.033, -11.303], [2.108, 6.012, -10.009], [5.91, 6.052, -9.988], [1.962, 10.007, -9.922], [6.069, 2.041, -9.9], [2.007, 1.994, -9.917], [6.032, 10.064, -9.9], [-0.0, 6.025, -8.645], [3.996, 10.03, -8.514], [4.03, 2.018, -8.51], [4.005, 6.027, -8.468], [8.02, 10.055, -8.479], [0.024, 1.996, -8.482], [0.002, 7.996, -7.135], [0.002, 4.054, -7.136], [4.012, 12.045, -7.105], [4.013, 4.007, -7.074], [4.011, 8.045, -7.073], [0.004, 12.048, -7.054], [6.011, -0.0, -5.663], [6.036, 4.02, -5.677], [6.034, 8.023, -5.677], [2.02, 0.001, -5.658], [1.994, 4.021, -5.674], [1.992, 8.025, -5.673], [6.022, 10.037, -4.256], [6.022, 2.007, -4.256], [6.022, 6.022, -4.256], [2.007, 10.037, -4.256], [2.007, 2.007, -4.256], [2.007, 6.022, -4.256], [0.0, 10.037, -2.844], [0.0, 2.007, -2.844], [0.0, 6.022, -2.844], [4.015, 10.037, -2.844], [4.015, 2.007, -2.844], [4.015, 6.022, -2.844], [0.0, 0.0, -1.422], [8.029, 4.015, -1.422], [8.029, 8.029, -1.422], [4.015, 12.044, -1.422], [4.015, 4.015, -1.422], [4.015, 8.029, -1.422], [6.022, 0.0, 0.0], [6.022, 4.015, 0.0], [6.022, 8.029, 0.0], [2.007, 0.0, 0.0], [2.007, 4.015, 0.0], [2.007, 8.029, 0.0], [6.022, 10.037, 1.411], [6.022, 2.007, 1.411], [6.022, 6.022, 1.411], [2.007, 10.037, 1.411], [2.007, 2.007, 1.411], [2.007, 6.022, 1.411], [0.0, 10.037, 2.822], [0.0, 2.007, 2.822], [0.0, 6.022, 2.822], [4.015, 10.037, 2.822], [4.015, 2.007, 2.822], [4.015, 6.022, 2.822], [0.0, 0.0, 4.245], [8.029, 4.015, 4.245], [8.029, 8.029, 4.245], [4.015, 12.044, 4.245], [4.015, 4.015, 4.245], [4.015, 8.029, 4.245], [6.025, 0.001, 5.667], [6.024, 4.018, 5.666], [6.024, 8.029, 5.674], [2.001, 0.002, 5.67], [2.002, 4.013, 5.662], [2.003, 8.022, 5.676], [1.984, 10.037, 7.079], [1.99, 2.015, 7.08], [6.037, 2.011, 7.077], [6.009, 10.042, 7.083], [6.028, 6.019, 7.089], [1.997, 6.007, 7.089], [4.016, 2.024, 8.46], [3.99, 10.047, 8.492], [4.011, 6.007, 8.487], [8.008, 10.037, 8.513], [8.026, 2.026, 8.529], [-0.003, 5.994, 8.532], [3.948, 12.08, 9.878], [4.085, 3.999, 9.913], [3.966, 8.024, 9.885], [-0.032, 8.021, 9.92], [7.995, 0.003, 9.927], [8.026, 4.009, 10.014], [5.964, 7.975, 11.292], [5.958, 0.081, 11.316], [2.093, 4.026, 11.334], [1.97, 0.114, 11.354], [1.965, 8.027, 11.33], [6.015, 3.931, 11.429], [5.641, 10.028, 12.853], [5.569, 6.006, 12.989], [2.435, 2.126, 13.09], [2.436, 6.044, 12.968], [2.293, 10.075, 12.906], [5.839, 1.976, 13.02], [7.868, 0.305, 13.931], [6.649, 8.902, 15.37], [3.976, 10.006, 15.132], [4.33, 0.781, 14.901], [6.268, 3.382, 15.314], [0.885, 2.388, 15.455], [3.747, 7.196, 15.414], [6.361, 6.148, 15.613], [0.926, 5.232, 15.291], [1.001, 10.258, 15.29], [-0.383, 7.149, 17.868], [2.256, 3.394, 17.683], [5.07, 10.996, 17.606], [2.344, 9.048, 17.605], [4.922, 5.096, 17.762], [-0.63, 1.134, 17.693], [2.277, 6.222, 17.713], [4.796, 2.166, 17.547], [-0.34, 10.054, 17.84], [2.171, 12.289, 16.897], [3.621, 7.179, 20.055], [6.226, 3.202, 19.914], [1.009, 11.301, 19.943], [6.301, 9.068, 20.086], [0.866, 5.032, 19.965], [3.576, 0.993, 19.86], [6.262, 6.103, 20.161], [0.866, 2.171, 19.927], [3.656, 10.105, 19.958]]}}, {"contact_face": "(100)", "contact_strains_percent": [-3.4, -3.4], "area_angstrom2": 80.6, "formula": "Al20As45Au16Ga20In38", "electron_barrier_eV": 1.3, "hole_barrier_eV": 0.44, "interface_energy_J_per_m2": 0.78, "k_mesh": [4, 4, 1], "largest_force_eV_per_angstrom": 0.039, "relaxation_settled": true, "thickest_mixed_layer_angstrom": 0.0, "contact_atoms": 54, "contact_atoms_over_3.6_angstrom_from_the_semiconductors": 44, "structure_from_the_learned_potential": {"lattice_angstrom": [[4.015, 8.029, 0.0], [-8.029, 4.015, 0.0], [2.01, -0.019, 40.92]], "species": ["Au", "Au", "Au", "Au", "In", "In", "In", "In", "In", "In", "In", "As", "As", "As", "As", "As", "Al", "Al", "Al", "Al", "Al", "As", "As", "As", "As", "As", "Ga", "Ga", "Ga", "Ga", "Ga", "As", "As", "As", "As", "As", "Al", "Al", "Al", "Al", "Al", "As", "As", "As", "As", "As", "Ga", "Ga", "Ga", "Ga", "Ga", "As", "As", "As", "As", "As", "Al", "Al", "Al", "Al", "Al", "As", "As", "As", "As", "As", "Ga", "Ga", "Ga", "Ga", "Ga", "As", "As", "As", "As", "As", "Al", "Al", "Al", "Al", "Al", "As", "As", "As", "As", "As", "Ga", "Ga", "Ga", "Ga", "Ga", "As", "As", "As", "As", "As", "In", "In", "In", "In", "In", "In", "In", "Au", "Au", "Au", "Au", "In", "In", "In", "In", "In", "In", "In", "In", "Au", "Au", "Au", "Au", "In", "In", "In", "In", "In", "In", "In", "In", "Au", "Au", "Au", "Au", "In", "In", "In", "In", "In", "In", "In", "In"], "cartesian_positions_angstrom": [[0.892, 4.133, -15.492], [3.124, 7.934, -15.488], [-3.256, 5.974, -15.071], [-0.771, 10.099, -15.077], [-0.589, 6.072, -14.218], [-3.44, 10.001, -14.223], [-4.013, 4.018, -13.224], [-3.965, 7.557, -12.953], [-0.042, 8.521, -12.962], [0.093, 3.42, -12.953], [-0.087, 0.599, -12.947], [-6.003, 4.033, -11.43], [-2.02, 4.008, -11.432], [-2.002, 8.036, -11.248], [-5.973, 7.975, -11.313], [1.961, 8.097, -11.313], [2.006, 6.029, -9.982], [-1.967, 5.987, -9.949], [-2.047, 10.084, -9.948], [-5.995, 5.982, -9.916], [-2.032, 2.062, -9.917], [-4.038, 10.072, -8.529], [0.022, 5.994, -8.527], [0.001, 2.011, -8.522], [-3.983, 5.998, -8.518], [-0.031, 10.07, -8.518], [-4.004, 8.034, -7.124], [-0.007, 8.033, -7.125], [-0.021, 0.017, -7.088], [0.024, 4.005, -7.088], [-4.012, 4.019, -7.07], [-6.033, 4.017, -5.66], [2.03, 4.013, -5.665], [1.988, 8.032, -5.665], [-1.992, 4.013, -5.66], [-2.005, 8.03, -5.676], [-2.007, 10.037, -4.256], [-6.022, 6.022, -4.256], [2.007, 6.022, -4.256], [-2.007, 2.007, -4.256], [-2.007, 6.022, -4.256], [0.0, 10.037, -2.844], [-4.015, 6.022, -2.844], [-4.015, 10.037, -2.844], [0.0, 2.007, -2.844], [0.0, 6.022, -2.844], [-4.015, 4.015, -1.422], [-4.015, 8.029, -1.422], [0.0, 0.0, -1.422], [0.0, 4.015, -1.422], [0.0, 8.029, -1.422], [-6.022, 4.015, 0.0], [2.007, 4.015, 0.0], [2.007, 8.029, 0.0], [-2.007, 4.015, 0.0], [-2.007, 8.029, 0.0], [-2.007, 10.037, 1.411], [-6.022, 6.022, 1.411], [2.007, 6.022, 1.411], [-2.007, 2.007, 1.411], [-2.007, 6.022, 1.411], [0.0, 10.037, 2.822], [-4.015, 6.022, 2.822], [-4.015, 10.037, 2.822], [0.0, 2.007, 2.822], [0.0, 6.022, 2.822], [-4.015, 4.015, 4.245], [-4.015, 8.029, 4.245], [0.0, 0.0, 4.245], [0.0, 4.015, 4.245], [0.0, 8.029, 4.245], [-6.024, 4.002, 5.666], [2.01, 4.021, 5.666], [2.009, 8.042, 5.671], [-2.007, 4.011, 5.679], [-2.008, 8.009, 5.671], [-6.024, 6.019, 7.062], [2.017, 6.035, 7.077], [-2.021, 10.016, 7.076], [-2.011, 2.01, 7.106], [-2.008, 6.011, 7.105], [0.02, 2.04, 8.49], [-4.039, 5.976, 8.491], [-4.016, 10.029, 8.492], [0.024, 6.038, 8.506], [-0.029, 10.005, 8.506], [-7.989, 4.039, 9.892], [-4.051, 7.99, 9.894], [-0.001, 8.021, 9.978], [-4.039, 3.96, 9.944], [0.026, 4.052, 9.944], [2.076, 8.065, 11.317], [-2.075, 7.975, 11.324], [-2.007, 4.0, 11.29], [-6.04, 4.027, 11.41], [-6.005, 7.992, 11.41], [-2.61, 9.959, 12.918], [2.597, 6.081, 12.912], [-1.524, 2.023, 12.976], [-2.499, 5.976, 12.969], [-6.028, 6.01, 13.203], [-0.035, 5.436, 14.208], [-3.993, 2.576, 14.199], [-4.099, 5.242, 15.072], [0.081, 2.771, 15.074], [1.944, 6.888, 15.46], [-1.954, 9.163, 15.467], [-3.026, 7.05, 16.907], [0.974, 4.818, 17.11], [-4.995, 3.205, 17.108], [-0.996, 0.97, 16.91], [-6.023, 6.018, 16.976], [-2.009, 4.01, 16.727], [-4.022, 10.034, 17.088], [-0.003, 8.024, 17.052], [-2.959, 2.059, 18.656], [-7.059, 4.04, 18.801], [-1.059, 5.959, 18.658], [-4.99, 7.994, 18.802], [-2.008, 4.008, 20.428], [-6.024, 6.016, 20.509], [-0.001, 8.023, 20.35], [-4.017, 10.032, 20.506], [-4.993, 2.993, 20.451], [-1.044, 1.022, 20.454], [-2.977, 6.999, 20.453], [0.973, 5.028, 20.455], [1.929, 7.091, 22.177], [-1.93, 8.955, 22.173], [-0.041, 2.988, 22.182], [-3.972, 5.027, 22.179], [-0.987, 0.979, 23.985], [-4.829, 2.938, 23.792], [0.811, 5.076, 23.797], [-3.024, 7.034, 23.984], [-0.004, 8.022, 24.151], [-4.015, 10.03, 23.767], [-2.01, 4.008, 23.991], [-6.022, 6.014, 23.878]]}, "structure_relaxed_in_r2scan": {"lattice_angstrom": [[4.015, 8.029, 0.0], [-8.029, 4.015, 0.0], [2.007, -0.016, 40.87]], "species": ["Au", "Au", "Au", "Au", "In", "In", "In", "In", "In", "In", "In", "As", "As", "As", "As", "As", "Al", "Al", "Al", "Al", "Al", "As", "As", "As", "As", "As", "Ga", "Ga", "Ga", "Ga", "Ga", "As", "As", "As", "As", "As", "Al", "Al", "Al", "Al", "Al", "As", "As", "As", "As", "As", "Ga", "Ga", "Ga", "Ga", "Ga", "As", "As", "As", "As", "As", "Al", "Al", "Al", "Al", "Al", "As", "As", "As", "As", "As", "Ga", "Ga", "Ga", "Ga", "Ga", "As", "As", "As", "As", "As", "Al", "Al", "Al", "Al", "Al", "As", "As", "As", "As", "As", "Ga", "Ga", "Ga", "Ga", "Ga", "As", "As", "As", "As", "As", "In", "In", "In", "In", "In", "In", "In", "Au", "Au", "Au", "Au", "In", "In", "In", "In", "In", "In", "In", "In", "Au", "Au", "Au", "Au", "In", "In", "In", "In", "In", "In", "In", "In", "Au", "Au", "Au", "Au", "In", "In", "In", "In", "In", "In", "In", "In"], "cartesian_positions_angstrom": [[0.91, 4.106, -15.472], [3.102, 7.958, -15.477], [-3.249, 5.952, -15.079], [-0.765, 10.126, -15.087], [-0.568, 6.048, -14.194], [-3.449, 10.017, -14.217], [-4.014, 4.021, -13.191], [-3.969, 7.536, -12.96], [-0.046, 8.552, -12.964], [0.094, 3.395, -12.929], [-0.094, 0.59, -12.919], [-6.006, 4.036, -11.405], [-2.017, 3.999, -11.413], [-2.005, 8.033, -11.262], [-5.964, 7.979, -11.309], [1.943, 8.085, -11.305], [2.005, 6.024, -9.972], [-1.965, 5.984, -9.947], [-2.047, 10.078, -9.944], [-5.99, 5.992, -9.904], [-2.037, 2.046, -9.905], [-4.038, 10.069, -8.522], [0.023, 5.994, -8.519], [0.0, 2.01, -8.515], [-3.976, 6.001, -8.51], [-0.036, 10.063, -8.509], [-4.007, 8.033, -7.117], [-0.006, 8.03, -7.117], [-0.016, 0.014, -7.084], [0.016, 4.004, -7.083], [-4.014, 4.017, -7.068], [-6.031, 4.018, -5.664], [2.025, 4.014, -5.672], [1.991, 8.031, -5.671], [-1.998, 4.012, -5.664], [-2.007, 8.03, -5.68], [-2.007, 10.037, -4.256], [-6.022, 6.022, -4.256], [2.007, 6.022, -4.256], [-2.007, 2.007, -4.256], [-2.007, 6.022, -4.256], [0.0, 10.037, -2.844], [-4.015, 6.022, -2.844], [-4.015, 10.037, -2.844], [0.0, 2.007, -2.844], [0.0, 6.022, -2.844], [-4.015, 4.015, -1.422], [-4.015, 8.029, -1.422], [0.0, 0.0, -1.422], [0.0, 4.015, -1.422], [0.0, 8.029, -1.422], [-6.022, 4.015, 0.0], [2.007, 4.015, 0.0], [2.007, 8.029, 0.0], [-2.007, 4.015, 0.0], [-2.007, 8.029, 0.0], [-2.007, 10.037, 1.411], [-6.022, 6.022, 1.411], [2.007, 6.022, 1.411], [-2.007, 2.007, 1.411], [-2.007, 6.022, 1.411], [0.0, 10.037, 2.822], [-4.015, 6.022, 2.822], [-4.015, 10.037, 2.822], [0.0, 2.007, 2.822], [0.0, 6.022, 2.822], [-4.015, 4.015, 4.245], [-4.015, 8.029, 4.245], [0.0, 0.0, 4.245], [0.0, 4.015, 4.245], [0.0, 8.029, 4.245], [-6.026, 4.003, 5.665], [2.011, 4.022, 5.665], [2.008, 8.042, 5.669], [-2.007, 4.012, 5.676], [-2.008, 8.012, 5.669], [-6.022, 6.019, 7.063], [2.02, 6.034, 7.078], [-2.021, 10.019, 7.077], [-2.012, 2.011, 7.104], [-2.003, 6.013, 7.104], [0.017, 2.051, 8.492], [-4.032, 5.97, 8.493], [-4.015, 10.032, 8.5], [0.028, 6.042, 8.511], [-0.029, 10.008, 8.51], [-8.0, 4.05, 9.885], [-4.043, 7.984, 9.886], [0.0, 8.025, 9.971], [-4.046, 3.964, 9.95], [0.031, 4.056, 9.949], [2.07, 8.08, 11.313], [-2.07, 7.967, 11.315], [-2.007, 4.006, 11.297], [-6.047, 4.031, 11.398], [-5.998, 7.999, 11.398], [-2.608, 9.959, 12.91], [2.6, 6.087, 12.909], [-1.513, 2.031, 12.996], [-2.504, 5.983, 12.993], [-6.023, 6.014, 13.197], [-0.015, 5.443, 14.22], [-4.005, 2.573, 14.217], [-4.112, 5.25, 15.109], [0.097, 2.765, 15.109], [1.979, 6.898, 15.457], [-1.983, 9.152, 15.458], [-3.039, 7.049, 16.949], [0.985, 4.838, 17.126], [-5.002, 3.18, 17.128], [-0.978, 0.969, 16.95], [-6.022, 6.016, 17.034], [-2.008, 4.008, 16.747], [-4.017, 10.032, 17.118], [-0.002, 8.024, 17.023], [-2.968, 2.037, 18.646], [-7.05, 4.039, 18.808], [-1.048, 5.98, 18.644], [-4.997, 7.994, 18.807], [-2.007, 4.009, 20.399], [-6.022, 6.016, 20.51], [-0.0, 8.023, 20.341], [-4.015, 10.03, 20.486], [-5.009, 2.956, 20.443], [-1.038, 1.055, 20.444], [-2.977, 6.963, 20.441], [0.993, 5.062, 20.443], [1.956, 7.101, 22.156], [-1.956, 8.944, 22.155], [-0.028, 3.036, 22.146], [-3.986, 4.983, 22.146], [-0.991, 1.022, 23.927], [-4.854, 2.932, 23.768], [0.839, 5.085, 23.774], [-3.023, 6.994, 23.93], [-0.0, 8.022, 24.087], [-4.016, 10.028, 23.75], [-2.007, 4.01, 23.921], [-6.022, 6.016, 23.832]]}}], "notes_on_the_results": {"notes": ["in cells 1, 2 and 3 the two interfaces together are rich in the semiconductor's anions, as the search could choose among a face's endings and add atoms; a real contact with fewer to draw on could have another barrier", "the search could add or remove atoms at the chemical potentials given, as if from a reservoir, and the interface energy includes what that gained; had the two crystals been their only source, with pure elements left over or the alloy's proportions shifted, the same cells would give 1.11 J/m², or less if those elements reacted in turn", "along (001) this ordered alloy is a stack of pure planes, and the search tried only three of each face's four endings, so which parent compound's layer meets the contact, and a surplus of up to a plane, may come from that limit or from only a slight preference"]}, "run_times": ["structure search with the learned potential PET-MAD, 3 runs (139 to 158 atoms): 358 to 391 s each on 16 vCPUs (Intel Xeon).", "r²SCAN relaxation in our DFT code, 3 runs (139 to 158 atoms): 181 to 210 s each on 16 vCPUs (AMD EPYC).", "r²SCAN single point in our DFT code (158 atoms): 298 s on 60 vCPUs (Intel Xeon).", "r²SCAN single point in our DFT code (152 atoms): 196 s on 16 vCPUs (AMD EPYC).", "r²SCAN single point in our DFT code (139 atoms): 177 s on 60 vCPUs (Intel Xeon)."]}